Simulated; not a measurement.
{"formula": "Co2Ni9Pd", "space_group": "P4/mmm", "property": "magnetic ground state among collinear orders", "method": {"name": "r²SCAN", "program": "dft", "known_error": "On metals of V to Ni other than oxides and halides in our tests, it told rightly whether a magnet has a net moment or is an antiferromagnet in 82 of 96, made strong magnets' net moments 14% too large on average, and gave moments to 13 of 22 that have no magnetic order. Its competing phases and elements may have used any of our builds. Put on one zero, their energies agreed within 0.13 meV per atom in nine of ten, but about one magnetic run in fifty ended in another state."}, "notes": ["The moments are spins alone, and a site's is that within a sphere whose radius is about 0.4 of its atom's shortest bond.", "A label such as Ni1 counts that element's sites, in the structure's order.", "Moments that are too large can reverse the polarisation's sign, as they do in iron.", "r²SCAN puts the magnetic metals Cr, Fe and Co too low in energy beside many of their compounds, so one that has been made can seem unstable, most of all where that element is among its competing phases.", "In our tests r²SCAN made most magnetic metals' net moments too large, a few by over half. A weak moment can be several times too large, and even a large one may not be real."], "caution": "Some of these results are doubtful; see the notes after them.", "values": {"magnetic_order": "ferromagnetic", "kind_of_order_is_decided_in_this_method": true, "net_moment_μB_per_formula_unit": 10.94, "magnetisation_T": 0.97, "site_moments_μB": {"Co": 2.08, "Ni1": 0.81, "Ni2": 0.84, "Ni3": 0.77, "Ni4": 0.85, "Pd": 0.24}, "spin_polarisation_at_fermi_level_percent": -74, "list_of_orders": [{"order": "parallel spins", "energy_meV_per_magnetic_atom": 0}, {"order": "spins opposed in none of the Co–Ni4 pairs at 2.43 Å, none of the Ni3–Ni3 pairs at 3.37 Å and all of the Ni4–Ni4 pairs at 3.69 Å (0.8 μB on only 8/9 of the Ni)", "energy_meV_per_magnetic_atom": 15.1}, {"order": "spins opposed in none of the Co–Ni4 pairs at 2.43 Å, all of the Ni3–Ni3 pairs at 3.37 Å and all of the Ni4–Ni4 pairs at 3.69 Å (0.8 μB on only 2/3 of the Ni)", "energy_meV_per_magnetic_atom": 56}]}, "structure": {"cell": {"a": 3.562, "c": 10.398}, "sites": [["Co", "2g", 0, 0, 0.3362], ["Ni", "1c", 0.5, 0.5, 0], ["Ni", "2e", 0, 0.5, 0.5], ["Ni", "2h", 0.5, 0.5, 0.3377], ["Ni", "4i", 0, 0.5, 0.1777], ["Pd", "1a", 0, 0, 0]], "relaxed_in": "r²SCAN", "starting_structure": "a calculated one from the Alexandria database"}, "ground_state": {"method": "r²SCAN", "program": "dft", "energy_above_hull_meV_per_atom": 29}, "notes_on_the_results": {"notes": ["By their coarse meshes of k-points, the list's energies can be several meV off.", "The polarisation is averaged over about 0.1 eV, and is negative since it favours the minority spin.", "This is the lowest state found from 36 collinear starts. The list's distances and energies, per Co or Ni atom, are from rougher runs with fewer k-points, on the structure relaxed from parallel spins. With the two compared states relaxed and with the full k-points, the best other state lies 15.1 meV per Co or Ni atom higher. The list leaves out further states, from +93 up."]}}